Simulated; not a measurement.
{"formula": "CdSbO2Cl", "space_group": "P2_1/m", "property": "refractive index and optical absorption", "method": {"name": "r²SCAN by independent particles, moved to HSE06's gap, without excitons, local fields, phonons or spin–orbit coupling", "program": "dft", "known_error": "In our tests on 54 crystals with direct gaps over 1.2 eV, it missed the refractive index measured below the gap by 3% on average, while Abbe numbers were about a quarter too high, and absorption near the edge was often only half the measured."}, "notes": ["If p, d or f levels of Sb form a band edge, spin–orbit coupling mixes them, which can brighten a weak or forbidden transition, though not one that parity forbids, and can shrink the spread between polarisations.", "The onsets share the error of HSE06's gap. In our tests on 31 oxides and halides of Zn, Cd, Ga, In, Ge, Sn or Sb, HSE06's gap was nearly always narrower than the measured one, by 0.55 eV on average.", "Coordinates of k are in the reciprocal axes of the conventional cell.", "The remaining notes are on the crystal's structure and ground state.", "The gap in r²SCAN is typically 20 to 30% too narrow, by our tests."], "values": {"refractive_index_at_long_wavelengths": 2.05, "electronic_permittivity": 4.21, "refractive_index_at_589_nm": 2.11, "refractive_index_at_589_nm_by_polarisation": {"nearly perpendicular to the bc plane": 2.05, "along b": 2.14, "at 9° from c": 2.15}, "birefringence_at_long_wavelengths": 0.089, "birefringence_at_589_nm": 0.099, "abbe_number": 23, "onset_of_direct_absorption_at_1_per_μm_eV": 3.65, "onset_above_band_gap_eV": 0.16, "onset_of_direct_absorption_at_10_per_μm_eV": 4.9, "direct_absorption_at_589_nm_per_μm": 0, "efficiency_of_an_ideal_solar_cell_0.5_μm_thick_by_direct_absorption_percent": 0.7}, "structure": {"cell": {"a": 6.164, "b": 3.975, "c": 7.629, "beta": 103.84}, "sites": [["Cd", "2e", 0.1863, 0.25, 0.4311], ["Sb", "2e", 0.1722, 0.25, 0.9084], ["O", "2e", 0.9599, 0.25, 0.084], ["O", "2e", 0.9859, 0.25, 0.6564], ["Cl", "2e", 0.5547, 0.25, 0.3276]], "relaxed_in": "r²SCAN", "starting_structure": "a calculated one, made by putting other elements into a structure from the Materials Project or the Crystallography Open Database and relaxing it with the learned potential PET-OMat"}, "ground_state": {"method": "r²SCAN", "program": "dft", "energy_above_hull_meV_per_atom": 0, "magnetic_order": "none"}, "notes_on_the_results": {"notes": ["Every transition is moved up by 0.61 eV, which makes the least direct gap 3.59 eV, as in HSE06. The band gap in HSE06 is 3.49 eV, and without phonons nothing is absorbed between the two.", "The transition across r²SCAN's least direct gap, at a point near k = (0.04, 0, 0.41), is weak: its Kane energy 2|p|²/m is 0.21 eV, as a mean over polarisations. The first transition at that point whose mean Kane energy is 1 eV or more lies 0.78 eV higher.", "Some polarisation reaches 1 per μm at 3.61 eV, and at 3.88 eV all of them do, a spread of 0.27 eV. The first polarisation lies perpendicular to the ab plane and the last along b, 90° apart.", "Up to 11 eV, the mean ε₂, smoothed by 0.1 eV, has peaks of 4.6 at 5.8 eV and 5.9 at 7.3 eV."]}, "run_times": {"this_property": ["HSE06 single point with band energies (10 atoms, 48 k-points, bands at 4 k-points): 15 s on 16 vCPUs (AMD EPYC).", "r²SCAN single point with independent-particle optics (10 atoms, 96 k-points, 48-point k-mesh for the optics, 91 bands, k·p interpolation between the k-points): 21 s on 4 vCPUs (AMD EPYC).", "r²SCAN single point with independent-particle optics (10 atoms, 96 k-points, 1 k-point for the optics, 18 empty bands): 8 s on 4 vCPUs (AMD EPYC).", "Together these used 5.9 vCPU-minutes."]}}